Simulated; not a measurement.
{"formula": "SrGaIrO5", "space_group": "C2/c", "property": "refractive index and optical absorption", "method": {"name": "r²SCAN by independent particles, moved to HSE06's gap, without excitons, local fields, phonons or spin–orbit coupling", "program": "dft", "known_error": "We have no test on magnets, and in our tests on 54 other crystals with direct gaps over 1.2 eV, it missed the refractive index measured below the gap by 3% on average."}, "notes": ["Spin–orbit coupling, which is left out, may change the gap and this spectrum.", "The onsets share the error of HSE06's gap. In our one test on a magnet of a 4d or 5d metal HSE06's gap was about 2 eV wider than the measured one, and in 44 magnetic insulators of 3d metals it missed by 0.7 eV on average.", "The remaining notes are on the crystal's structure and ground state.", "The magnetic orders were compared without spin–orbit coupling, which is strong on Ir, and can change which is lowest.", "r²SCAN can choose the wrong magnetic order, or give one to a crystal that really has none."], "caution": "Some of these results are doubtful; see the notes after them.", "structure": {"cell": {"a": 6.779, "b": 9.277, "c": 7.281, "beta": 114.58}, "sites": [["Sr", "4e", 0, 0.3346, 0.25], ["Ga", "4e", 0, 0.6942, 0.25], ["Ir", "4a", 0, 0, 0], ["O", "4e", 0, 0.0705, 0.25], ["O", "8f", 0.0989, 0.2014, 0.5936], ["O", "8f", 0.2012, 0.4377, 0.9216]], "relaxed_in": "r²SCAN", "starting_structure": "a calculated one from the Alexandria database"}, "values": {"refractive_index_at_long_wavelengths": 2.72, "electronic_permittivity": 7.53, "refractive_index_at_589_nm": 2.89, "refractive_index_at_589_nm_by_polarisation": {"at 8° from c": 3.37, "along b": 2.6, "nearly perpendicular to the bc plane": 2.71}, "birefringence_at_long_wavelengths": 0.797, "birefringence_at_589_nm": 0.77, "abbe_number": null, "onset_of_direct_absorption_at_1_per_μm_eV": 1.54, "onset_above_band_gap_eV": 0.02, "onset_of_direct_absorption_at_10_per_μm_eV": 1.61, "direct_absorption_at_589_nm_per_μm": 24, "efficiency_of_an_ideal_solar_cell_0.5_μm_thick_by_direct_absorption_percent": 30.7}, "ground_state": {"method": "r²SCAN", "program": "dft", "energy_above_hull_meV_per_atom": 27, "magnetic_order": "antiferromagnetic"}, "notes_on_the_results": {"notes": ["Every transition is moved up by 1.24 eV, which makes the least direct gap 1.54 eV, as in HSE06. That is also its band gap, to within 0.02 eV.", "The transition across r²SCAN's least direct gap is forbidden or nearly so: its Kane energy 2|p|²/m is under 0.01 eV. No transition at that point up to 3.0 eV higher has a mean Kane energy of 1 eV. But absorption is strong just above that gap, so the transition across the least direct gap doesn't describe the edge.", "The polarisations' onsets lie close together: their spread, from where one reaches 1 per μm to where all do, is 0.07 eV.", "Up to 9 eV, the mean ε₂, smoothed, has 5 peaks, of which the lowest in energy and the most prominent are 10 at 2.0 eV, 4.7 at 3.8 eV, 4.5 at 4.7 eV and 4.4 at 8.4 eV.", "Light of 589 nm lies above the direct gap, so the index there is the real part of a complex one, which we haven't tested and which can change fast with the wavelength. The mean index doesn't rise from 656 nm to 486, where it is 3.54 and 2.11, so it has no Abbe number.", "The mean indices, the absorption, its onsets and the efficiency are from n and k averaged over the three principal polarisations, whose permittivities are the eigenvalues of the complex tensor. The electronic permittivity is the mean of those eigenvalues in the static limit, and so needn't be the mean index squared. At 589 nm the three polarisations have indices of 2.60, 2.70 and 3.39, and coefficients 4πk/λ of 4.8, 3.1 and 64 per μm. The principal polarisations aren't all linear here, so their indices differ from those of linear ones, which give the birefringence. Where the polarisations differ much, a real film or powder can be far from their mean, depending on its grains' size and orientation.", "Sunlight (AM1.5G) offers 28.3 mA/cm² above the band gap of 1.52 eV, of which a film 500 nm thick on a mirror, with no reflection at its front, absorbs 27.3. With only the radiative loss of a perfect absorber with that gap, a film's efficiency would be 30.7%. That is as uncertain as the absorption near the edge.", "The shift exceeds the gap that it corrects, so the strength of the absorption near the edge is uncertain. Where that absorption is strong, the index is uncertain too, even at long wavelengths. In a magnet one shift for all transitions is crude, and those within an ion's own shell, which colour many such crystals, are missing. If p, d or f levels of Ir form a band edge, spin–orbit coupling mixes them, which can brighten a weak or forbidden transition, though not one that parity forbids.", "HSE06 can hold up moments and open a false gap in a compound of a 4d or 5d metal that is really a metal, as many ruthenates and molybdates are.", "The remaining notes are on the crystal's structure and ground state.", "Against the structure on which the magnetic orders were first compared, the lowest one's relaxation shifts atoms by up to 0.10 Å.", "Without a U, the gap in r²SCAN of a compound with moments on an open d shell can be several times too narrow.", "By the formula's charges, its Ir has four 5d electrons, and in an octahedron spin–orbit coupling usually leaves such an ion with no moment (J = 0). So the real crystal may well have no moments on Ir, and no order of them. In our tests K₂OsBr₆ and Ba₂YIrO₆ kept their moments even with the coupling, though both are really non-magnetic (Warzanowski et al., doi:10.1103/PhysRevB.108.125120, 2023; and Hammerath et al., arXiv:1707.06027, 2017)."]}, "run_times": {"this_property": ["HSE06 single point with band energies (32 atoms, 3×3×3 k-mesh, bands at 12 k-points, spin-polarised): 2.7 min on 16 vCPUs (AMD EPYC).", "r²SCAN single point with independent-particle optics, 2 runs (32 atoms, 96 k-points, spin-polarised): 90 s (1 k-point for the optics, 77 empty bands) and 31 min (132 empty bands) on 16 vCPUs (AMD EPYC).", "Together these used 9.3 vCPU-hours."]}}